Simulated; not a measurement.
{"formula": "As2SeS2", "space_group": "P2_1/c", "property": "point defect", "of": {"defect": "N on S's site", "site": ["S", "4e", 0.3688, 0.6313, 0.3831]}, "method": {"name": "r²SCAN+rVV10 supercell at one k-point, searched from several starting structures in PBEsol, corrected for its size, and set against HSE06's band edges", "program": "VASP 6.6.1, with our DFT code for the band edges and the permittivity, and pydefect 0.10.1 for the correction", "known_error": "Twenty-four acceptors' levels were 0.26 eV from measured ones on average, and mostly too deep; formation energies were 0.5 eV off for Schottky and Frenkel pairs, nearly all in halides, and a like calculation of neutral oxygen vacancies was 0.8 eV off."}, "notes": ["Charges from +3 to −1 were calculated, in a supercell of 60 atoms whose images lie 9.5 Å apart. There, at one mean-value k-point, away from Γ, VASP relaxed 17 defect structures with PBEsol, and then, with r²SCAN+rVV10, the best at each charge that the defect held. A relaxation stops, often at its first step in the second functional, once it is predicted to gain under 4 meV more in the first or 8 meV in the second, and that gain is counted. One that runs out of steps may have up to 50 meV left. The size correction (after Kumagai and Oba) uses a static permittivity of 7.8 to 15.4 by axis. Of two sites it is on the one that is lowest at a charge of −1, by 0.02 eV in PBEsol. Its other charges were started only there, and on another site its levels may differ.", "N₂ is taken as no richer than at 1000 K and 1 bar, and all else is at 0 K.", "The remaining notes are on the crystal's structure and ground state.", "The gap in r²SCAN+rVV10 is typically 20 to 30% too narrow, by our tests."], "caution": "Some of these results are doubtful; see the notes after them.", "structure": {"cell": {"a": 4.483, "b": 9.458, "c": 11.921, "beta": 107.48}, "sites": [["As", "4e", 0.053, 0.1288, 0.2785], ["As", "4e", 0.2881, 0.673, 0.9833], ["Se", "4e", 0.1802, 0.0825, 0.6633], ["S", "4e", 0.0602, 0.7044, 0.5987], ["S", "4e", 0.3688, 0.6313, 0.3831]], "relaxed_in": "r²SCAN+rVV10", "starting_structure": "a calculated one from the Alexandria database"}, "values": {"host_band_gap_eV": 1.79, "stable_charges": [2, 0, -1], "further_charges_may_be_stable": true, "transition_levels": [{"charges": "+2/0", "above_valence_band_eV": 0.05, "below_conduction_band_eV": 1.74}, {"charges": "0/-1", "above_valence_band_eV": 0.59, "below_conduction_band_eV": 1.2}], "formation_energy_with_fermi_level_at_valence_band_top_eV": {"+3": 3.15, "+2": 2.9, "+1": 3.04, "0": 3.0, "-1": 3.59}, "formation_energy_with_fermi_level_in_mid_gap_eV": 2.7, "growth_for_these_energies": {"favours_the_defect": "most", "chemical_potentials_from_elements_at_0_K_eV": {"N": -1.03, "S": -0.21}, "in_equilibrium_with": ["the phases into which the crystal would decompose, in its place", "N₂ gas at 1000 K and 1 bar", "solid As₂S₃ from the Materials Project", "solid As₄S₄ from the Materials Project"]}, "unpaired_electrons": {"+2": 1, "0": 1, "-1": 0}}, "ground_state": {"method": "r²SCAN+rVV10", "program": "our DFT code", "energy_above_hull_meV_per_atom": 20, "magnetic_order": "none"}, "notes_on_the_results": {"notes": ["Aligned by the mean electrostatic potential, HSE06's valence-band top lies 0.31 eV below r²SCAN+rVV10's, and its conduction-band bottom 0.25 eV above r²SCAN+rVV10's, whose gap is 1.23 eV with the supercell's settings. Unless it is said below, a deep level stays put while those edges move, so its depth changes by that edge's shift.", "The level (+2/0) takes more than one electron at once, but there the charge +1 lies 0.09 eV higher, so near that a negative U isn't shown.", "At a charge of −1, it has 2 As at 1.78 Å, where S had 2 As at 2.26 to 2.29 Å, and lies 0.4 Å off the site. At a charge of 0, with one unpaired electron and 41% of the atoms' spin on one N, it has 2 As at 1.80 Å, where S had 2 As at 2.26 to 2.29 Å, and lies 0.6 Å off the site. At a charge of +2, with one unpaired electron and 66% of the atoms' spin on one S and one N, it has 1 S at 1.68 Å and 2 As at 1.93 to 1.98 Å, where S had 2 As at 2.26 to 2.29 Å, and lies 0.6 Å off the site, and one S atom has moved 1.7 Å towards the defect's site.", "At a charge of +3 it or the atoms near it can rearrange, but the best such structure that was found misses being stable by 0.25 eV where it comes nearest: it has 1 S at 1.65 Å and 2 As at 1.90 to 1.98 Å, where S had 2 As at 2.26 to 2.29 Å, and lies 0.8 Å off the site, and one S atom has moved 1.8 Å towards the defect's site, and two S have formed a bond of 2.32 Å.", "These energies put the crystal 12 meV per atom above its competing phases of other formulas, which is within the functional's error, so it is taken as level with them, which narrows the chemical potentials' range or fixes them.", "The following capture's numbers are only for information, and aren't settled, since its level may in truth be shallow. At a charge of 0 the defect can capture an electron from the conduction-band bottom, which frees 1.20 eV. The atoms then move, by 3.0 amu^½ Å in mass-weighted distance, and give 0.25 eV to phonons, so the emission peaks at 0.96 eV. Of that relaxation, 0.06 eV is the correction for the cell's size, mostly for the ions' polarisation beyond it. The motion and its forces are only those within the cell. By the forces that set off that motion, the phonons' mean energy is 29 meV, and so the Huang–Rhys factor is 8.5. That makes the band 0.20 eV wide at half its height in the cold, and 0.28 eV at 300 K. The two states' parabolas cross 0.92 eV up, which is the classical barrier to capture without light. Any error in HSE06's gap passes into these energies.", "That near the valence-band top, and at so high a charge, (+2/0) may not lie in the gap at all, given the error of the correction for the cell's size.", "The level (+2/0) lies inside r²SCAN's own valence band, and would leave the gap if it moved with that edge to HSE06's. The depth of the level (0/−1) is nearly all the valence-band top's move to HSE06's and the size correction, so it may in truth be shallow. Only the nearest neighbours are listed, so longer bonds may be left out.", "The remaining notes are on the crystal's structure and ground state.", "The crystal lies 20 meV per atom above another structure of this formula, one from our own calculations in space group P2_1/c too but with its atoms arranged differently."]}, "run_times": {"this_property": ["Our DFT code, r²SCAN single point, 2 runs (20 atoms): 12 s (20 k-points) and 32 s (84 k-points) on 4 vCPUs (Intel Xeon 6975P-C).", "Our DFT code, r²SCAN single point with band energies, 2 runs (20 atoms, 20 k-points): 24 s (bands at 19 k-points) and 32 s (bands at 63 k-points) on 4 vCPUs.", "Our DFT code, r²SCAN single point with band energies (20 atoms, 48 k-points, bands at 4 k-points): 7 s on 16 vCPUs (AMD EPYC).", "Our DFT code, HSE06 single point with band energies (20 atoms, 45 k-points, bands at 2 k-points): 4.6 min on 32 vCPUs (AMD EPYC).", "Our DFT code, r²SCAN DFPT Γ-point phonons, permittivity and Born charges with their ground state (20 atoms, 48 k-points, further k-points of its own for the field's response): 8 s on one H100 GPU.", "pydefect, finite-size charge corrections, 27 runs: 2 to 3 s each on 4 vCPUs, summing to 62 s.", "Its runs, timed or not, include those on the perfect crystal, and any on an element, but not those behind its hull of competing phases."]}}